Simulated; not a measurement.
{"formula": "LiAl(NH2)4", "space_group": "P2_1/c", "property": "point defect", "of": {"defect": "interstitial Al"}, "method": {"name": "r²SCAN+rVV10 supercell at one k-point, searched from several starting structures in PBEsol, corrected for its size, and set against HSE06's band edges", "program": "VASP 6.6.1, with our DFT code for the band edges and the permittivity, and pydefect 0.10.1 for the correction"}, "notes": ["Charges from +3 to +1 were calculated, in a supercell of 112 atoms whose images lie 10.1 Å apart. There, at one mean-value k-point, away from Γ, VASP relaxed six defect structures with PBEsol, and then, with r²SCAN+rVV10, the best at each charge that the defect held. A relaxation stops, often at its first step in the second functional, once it is predicted to gain under 4 meV more in the first or 8 meV in the second, and that gain is counted. One that runs out of steps may have up to 50 meV left. The size correction (after Kumagai and Oba) uses a static permittivity of 3.7 to 4.4 by axis.", "The remaining notes are on the crystal's structure and ground state.", "The gap in r²SCAN+rVV10 is typically 20 to 30% too narrow, by our tests."], "caution": "Some of these results are doubtful; see the notes after them.", "values": {"stable_charges": null, "transition_levels": null, "formation_energy_with_fermi_level_at_valence_band_top_eV": null, "formation_energy_with_fermi_level_in_mid_gap_eV": null}, "structure": {"cell": {"a": 7.173, "b": 7.07, "c": 11.601, "beta": 126.99}, "sites": [["Li", "4e", 0.1507, 0.0384, 0.3772], ["Al", "4e", 0.3631, 0.7373, 0.3569], ["N", "4e", 0.2063, 0.5404, 0.2252], ["N", "4e", 0.2578, 0.7409, 0.969], ["N", "4e", 0.2618, 0.5381, 0.75], ["N", "4e", 0.3113, 0.2382, 0.017], ["H", "4e", 0.1023, 0.6953, 0.4274], ["H", "4e", 0.1421, 0.5592, 0.6422], ["H", "4e", 0.2088, 0.5474, 0.1385], ["H", "4e", 0.2368, 0.2498, 0.5686], ["H", "4e", 0.2461, 0.115, 0.9605], ["H", "4e", 0.2525, 0.0942, 0.7633], ["H", "4e", 0.3657, 0.7203, 0.5742], ["H", "4e", 0.3913, 0.038, 0.2605]], "relaxed_in": "r²SCAN+rVV10", "starting_structure": "a calculated one from the Open Quantum Materials Database"}, "ground_state": {"method": "r²SCAN+rVV10", "program": "our DFT code", "energy_above_hull_meV_per_atom": 0, "magnetic_order": "none"}, "notes_on_the_results": {"notes": ["The band edges are HSE06's, by our DFT code, 5.0 eV apart. Aligned by the mean electrostatic potential, HSE06's valence-band top lies 0.69 eV below r²SCAN+rVV10's, and its conduction-band bottom 0.38 eV above r²SCAN+rVV10's, whose gap is 3.94 eV with the supercell's settings. Unless it is said below, a deep level stays put while those edges move, so its depth changes by that edge's shift.", "The defect's levels aren't settled, since at a charge of +3, +2 and +1 the whole cell rearranged.", "The study goes on without counting those runs of the defect, so none of the numbers below is settled. That leaves no calculated state at a charge of +3 and +2, though one there may be stable. It may lie far lower, so any formation energy below may be far too high, and any charge beyond those that were calculated is a guess. As the Fermi level rises through the gap, the defect's charge goes from +1 to 0. (+1/0) isn't settled: at a charge of 0, no state was found that holds its electron, but with a calculated band mass of 0.49 free-electron masses that would be bound too tightly for a hydrogen-like model. It isn't known whether the defect can turn negative.", "At a charge of +1, it has 3 N at 2.00 to 2.04 Å and 3 H at 2.36 to 2.41 Å, and one Li atom has moved 2.6 Å away from it.", "Formation energy, not settled: 3.95 eV with the Fermi level in mid-gap (1.44 eV at the valence-band top and 6.20 eV or less at the conduction-band bottom), with a chemical potential, counted from the element at 0 K, of −2.33 eV for Al, in equilibrium with N₂ gas at 1000 K and 1 bar, solid AlN from the Materials Project and solid LiNH₂ from the Materials Project. By these energies the crystal can't form from H₂ and N₂ at 1000 K and 1 bar (−0.71 eV for H and −1.03 eV for N), so the growth that needs the least of those gases is taken, whether or not it is the best.", "At a charge of +3, +2 and +1 at least one starting structure didn't settle, or rearranged the whole cell, and is left out.", "These further numbers aren't settled. States at a charge of +3, +2 and +1 aren't counted, since the whole cell rearranged. If they are counted, then by r²SCAN+rVV10's own states, at +3, +2 and +1, (+3/+1) lies 2.06 eV below the conduction-band bottom, the uncounted state at a charge of +2 misses being stable by 0.02 eV and the uncounted state at a charge of +1 misses being stable by 0.01 eV. The formation energy in mid-gap is then 3.06 eV, under the conditions of growth that favour the defect most. With a calculated band mass of 0.49 free-electron masses, a hydrogen-like model would bind the electron at a charge of 0 by roughly 0.4 eV, though it doesn't hold for so tight an orbit.", "Only its likeliest places were calculated, so a lower one may have been missed. At a charge of +1 it has pushed one Li so far that it may have taken that atom's site, and left that atom as the interstitial. The two may then cost less apart. Only the nearest neighbours are listed, so longer bonds may be left out.", "The remaining notes are on the crystal's structure and ground state.", "Learned potentials relaxed some other structures of this formula and put them higher, and DFT didn't calculate them, so one may still be lower."], "on_the_method": {"known_error": "This sort of defect wasn't checked systematically, but donors' levels deeper than 0.1 eV were 0.4 eV from measured ones on average, and anion vacancies' 0.6 eV; formation energies were 0.5 eV off for Schottky and Frenkel pairs, nearly all in halides, and a like calculation of neutral oxygen vacancies was 0.8 eV off."}}, "run_times": {"this_property": ["Our DFT code, r²SCAN single point, 2 runs (56 atoms): 7 s (96 k-points) and 12 s (24 k-points) on 16 vCPUs.", "Our DFT code, r²SCAN single point with band energies, 3 runs (56 atoms): from 5 s (24 k-points, bands at 5 k-points) to 14 s (48 k-points, bands at 4 k-points) on 16 vCPUs, summing to 28 s.", "Our DFT code, HSE06 single point (56 atoms, 12 k-points): 1.9 min on 16 vCPUs (Intel Xeon).", "Our DFT code, r²SCAN DFPT Γ-point phonons, permittivity and Born charges with their ground state (56 atoms, 24 k-points, further k-points of its own for the field's response): 1.9 min on 16 vCPUs (Intel Xeon).", "pydefect, finite-size charge corrections, 15 runs: 2 to 3 s each on 4 vCPUs, summing to 34 s.", "Its runs, timed or not, include those on the perfect crystal, and any on an element, but not those behind its hull of competing phases."]}}